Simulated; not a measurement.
{"formula": "Ca4TaN4", "space_group": "P-1", "property": "effective masses", "method": {"name": "r²SCAN without spin–orbit coupling or phonons, as the bare bands' conductivity masses, averaged over each edge's carriers at 300 K", "program": "The DFT code and BoltzTraP2 26.3.1", "known_error": "Our tests don't cover masses that fail their checks, or that are from a gap under 0.1 eV."}, "notes": ["Carrier masses, by BoltzTraP2 on the DFT code's bands in r²SCAN without spin–orbit coupling, whose gap is 0.07 eV. They are averaged over the carriers in all of a band edge's valleys at 300 K, with one relaxation time. Below, k is in the reciprocal axes of the conventional cell. The figures in these notes are only a guide, and aren't given as values.", "The remaining notes are on the crystal's structure and ground state.", "r²SCAN can choose the wrong magnetic order, or give one to a crystal that really has none."], "caution": "Some of these results are doubtful; see the notes after them.", "values": {"electron_mass_mₑ": null, "hole_mass_mₑ": null}, "structure": {"cell": {"a": 6.036, "b": 6.044, "c": 9.164, "alpha": 72.17, "beta": 82.17, "gamma": 69.2}, "sites": [["Ca", "2i", 0.2401, 0.4537, 0.1017], ["Ca", "2i", 0.2565, 0.8832, 0.3044], ["Ca", "2i", 0.2377, 0.2637, 0.5125], ["Ca", "2i", 0.2554, 0.0336, 0.9198], ["Ta", "2i", 0.2809, 0.6512, 0.7386], ["N", "2i", 0.0256, 0.7872, 0.8766], ["N", "2i", 0.166, 0.6602, 0.5489], ["N", "2i", 0.4728, 0.3278, 0.8709], ["N", "2i", 0.4817, 0.8631, 0.7017]], "relaxed_in": "r²SCAN", "starting_structure": "a calculated one from the Open Quantum Materials Database"}, "ground_state": {"method": "r²SCAN", "program": "dft", "energy_above_hull_meV_per_atom": 0, "magnetic_order": "ferromagnetic", "kind_of_order_is_decided_in_this_method": false}, "notes_on_the_results": {"notes": ["Electrons, whose edge lies at Γ: 0.46 mₑ at 14° from [1−10], 0.56 at 21° from [11−1] and 0.68 at 9° from [101], with a harmonic mean of 0.55. Their density-of-states mass, that of one band with both spins which would hold as many carriers as all their valleys do, is 0.34 mₑ. At the edge's own wavevector, the next band of its spin lies 0.63 eV higher. Among the states within 0.1 eV of the edge, that vertical distance falls to about 0.49 eV. The other spin's edge lies about 0.40 eV higher.", "Holes, whose edge lies at a point near k = (0.4, 0.63, 0.15): 1.09 mₑ at 17° from a, 2.15 at 13° from [1−1−1] and 3.71 at 17° from the normal to the ac plane, with a harmonic mean of 1.82. Their density-of-states mass, that of one band with both spins which would hold as many carriers as all their valleys do, is 1.73 mₑ. At the edge's own wavevector, the next band of its spin lies 0.26 eV lower. Among the states within 0.1 eV of the edge, that vertical distance falls to about 0.01 eV. The other spin's edge lies about 2.26 eV lower.", "With a gap under 0.1 eV the masses are unsure, since a slight error in the levels could close it, or change a light mass greatly.", "The remaining notes are on the crystal's structure and ground state.", "The magnetic order is undecided, since no order with opposed spins was tried.", "In r²SCAN, a gap as narrow as this crystal's is often half the real one, or less."]}, "run_times": {"this_property": ["r²SCAN single point with band energies, 6 runs (18 atoms, 140 k-points, spin-polarised): from 23 s (bands at 1 k-point) to 84 s (bands at 320 k-points) on 16 vCPUs (AMD EPYC), summing to 5.0 min.", "BoltzTraP2, band interpolation and Boltzmann transport (18 atoms, 5 bands, 602 irreducible k-points): 7 s on 4 vCPUs (AMD EPYC).", "Together these used 81 vCPU-minutes."]}}